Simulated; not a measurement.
{"formula": "Sr2BeUS5", "space_group": "Cmc2_1", "property": "relaxed structure and formation energy", "method": {"name": "r²SCAN", "program": "dft", "known_error": "On compounds of Pa to Cm in our tests, with or without rVV10, it missed over 50 measured formation enthalpies by 0.07 to 0.08 eV per atom and 147 volumes by 2.2% on average. Its competing phases and elements may have used any of our builds. Put on one zero, their energies agreed within 0.13 meV per atom in nine of ten, but about one magnetic run in fifty ended in another state."}, "notes": ["A learned potential took the relaxation's first steps, and DFT finished it. No distortion of lower symmetry was looked for, except any that an order of spins or orbitals brings, so the crystal may be unstable against one.", "The values with spin–orbit coupling rest on a further run, with no atom moved and the spins started along c. All the others leave it out. With Pa to Cm we haven't tested the coupling's effect on the formation energy against measurement, and it can differ much between functionals and between programs.", "The hull is built from a list of measured and predicted phases of these elements, in the same method. Most of those were relaxed by a learned potential and then loosely by DFT, which in a few left the potential's cell as it was.", "In our tests the cohesive energies of Th to Cm missed by up to 1 eV per atom.", "A label such as Sr1 counts that element's sites, in the structure's order.", "Our list of phases has no other structure of this formula, so none was compared.", "A partly filled 5f shell has several states in r²SCAN, and a calculation can end in one that is up to 0.1 eV per atom above the lowest, with another gap and another ranking of the magnetic orders.", "The moments on uranium are the spins alone, without the orbital moment, which opposes the spin and is usually as large or larger. The real moments on uranium, and their order, may be quite different, or they may vanish.", "Uranium has no stable isotope, so this crystal is radioactive.", "Its gap is called direct or indirect in the zone of the magnetic cell, which is twice as large as the crystal's primitive cell and folds its bands. r²SCAN puts the filled 5f levels of uranium too high and the empty ones too low, so the real gap may be much wider than r²SCAN's.", "Its band edges weren't searched for again with spin–orbit coupling, so its gap with that may be too wide. Its two gaps alone don't show whether spin–orbit coupling has inverted the bands.", "With spin–orbit coupling a gap in r²SCAN is usually too narrow, unless the bands are inverted, so it needn't be nearer the real one than the gap without.", "r²SCAN can choose the wrong magnetic order, or give one to a crystal that really has none."], "caution": "Some of these results are doubtful; see the notes after them.", "values": {"formation_energy_eV_per_atom": -1.937, "energy_above_hull_meV_per_atom": 57, "cohesive_energy_eV_per_atom": 5.01, "band_gap_eV": 0.45, "gap_is_direct": false, "least_direct_gap_eV": 0.63, "density_g_per_cm3": 4.57, "volume_Å3_per_atom": 23.51, "magnetic_order": "antiferromagnetic", "kind_of_order_is_decided_in_this_method": false, "net_moment_μB_per_formula_unit": 0.0, "formation_energy_with_spin_orbit_eV_per_atom": -1.939, "band_gap_with_spin_orbit_eV": 0.3, "dimensions_of_bonding": 3, "is_polar": true, "nearest_neighbours_Å": {"Be–S": 2.02, "U–S": 2.64, "Sr–S": 2.94}, "neighbours": {"Sr1 and Sr2": "8 S at 2.94 to 3.46 Å [more S from 4.12 Å]", "Be": "4 S (1 at 2.02, 1 at 2.18 and 2 at 2.31 Å) [BeS₄ tetrahedron, uneven bonds, angles 105 to 120°]", "U": "6 S at 2.64 to 2.75 Å [US₆ octahedron, angles 82 to 96°]", "S1": "2 Be at 2.31 Å (120° apart), 1 U at 2.66 Å and 2 Sr at 3.38 and 3.46 Å", "S2": "2 U at 2.72 Å (94° apart) and 3 Sr (2 at 3.17 and 1 at 3.21 Å)", "S3": "1 Be at 2.18 Å, 2 U at 2.75 Å and 3 Sr (2 at 3.29 and 1 at 3.43 Å)", "S4": "1 U at 2.64 Å and 4 Sr (2 at 3.01 and 2 at 3.02 Å)", "S5": "1 Be at 2.02 Å and 4 Sr (2 at 2.94 and 2 at 2.96 Å)"}, "shortest_distances_of_other_pairs_Å": {"Be–U": 3.35, "Sr–Be": 3.57, "Sr–Sr": 3.98, "Be–Be": 3.98, "U–U": 3.98}, "lowest_mixture_of_other_formulas": [{"formula": "Sr2US4", "space_group": "Pbam", "share_of_atoms": 0.778, "formation_energy_eV_per_atom": -2.214, "structure_is_from": "Alexandria"}, {"formula": "BeS", "space_group": "F-43m", "share_of_atoms": 0.222, "formation_energy_eV_per_atom": -1.222, "structure_is_from": "the Materials Project"}], "energy_above_that_mixture_meV_per_atom": 57}, "structure": {"cell": {"a": 3.984, "b": 17.091, "c": 12.429}, "sites": [["Sr", "4a", 0, 0.1123, 0], ["Sr", "4a", 0, 0.1174, 0.3501], ["Be", "4a", 0, 0.4405, 0.2734], ["U", "4a", 0, 0.194, 0.6608], ["S", "4a", 0, 0.0393, 0.6842], ["S", "4a", 0, 0.3001, 0.0126], ["S", "4a", 0, 0.3165, 0.3131], ["S", "4a", 0, 0.3479, 0.6737], ["S", "4a", 0, 0.4996, 0.4142]], "relaxed_in": "r²SCAN", "before_relaxation": {"source": "a calculated one from the Alexandria database", "space_group": "Cmc2_1", "cell": {"a": 3.946, "b": 17.192, "c": 12.485}, "sites": [["Sr", "4a", 0, 0.1141, 0], ["Sr", "4a", 0, 0.1161, 0.3513], ["Be", "4a", 0, 0.4389, 0.272], ["U", "4a", 0, 0.1943, 0.663], ["S", "4a", 0, 0.0408, 0.6841], ["S", "4a", 0, 0.3013, 0.0152], ["S", "4a", 0, 0.3154, 0.314], ["S", "4a", 0, 0.3475, 0.6746], ["S", "4a", 0, 0.4977, 0.4136]]}}, "notes_on_the_results": {"notes": ["Through its 8 S, Sr1 shares faces with 3 Sr, edges with 3 Sr, 2 Be and 3 U, and corners with 4 Sr, 2 Be and 3 U. Through its 8 S, Sr2 shares faces with 3 Sr, edges with 3 Sr, 2 Be and 3 U, and corners with 4 Sr, 1 Be and 3 U. Through its 4 S, Be shares edges with 4 Sr and 2 U, and corners with 3 Sr and 2 Be (Be–S–Be 120°). Through its 6 S, U shares edges with 6 Sr, 2 Be and 2 U, and corners with 6 Sr.", "The formation energy is relative to fcc Sr (ferromagnetic in r²SCAN, unlike the real metal; the moments lower that metal by about 8 meV per Sr atom), hcp Be, α-U and orthorhombic S₈.", "The magnetic order is undecided, since the lowest states are too close to rank with confidence."]}, "run_times": {"relaxation_and_ground_state": ["The learned potential PET-OMat, first guess at the structure, which DFT may not use (18 atoms): 13 s on 4 vCPUs (AMD EPYC).", "r²SCAN single point, 4 runs (18 atoms): from 23 s (40 k-points, light settings) to 71 s (24 k-points, spin-polarised) on 4 vCPUs (Intel Xeon), summing to 3.5 min.", "r²SCAN single point, 11 runs (spin-polarised): from 21 s (18 atoms, 40 k-points, light settings) to 5.5 min (72 atoms, 24 k-points, light settings) on 16 vCPUs (Intel Xeon), summing to 14 min.", "r²SCAN relaxation (18 atoms, 120 k-points, spin-polarised, 11 steps): 11 min on 16 vCPUs (Intel Xeon).", "r²SCAN single point with band energies, 3 runs (36 atoms, spin-polarised): from 62 s (20 k-points, bands at 13 k-points) to 3.6 min (60 k-points, bands at 28 k-points) on 16 vCPUs (Intel Xeon), summing to 7.5 min.", "r²SCAN+SOC single point with band energies (36 atoms, 20 k-points, bands at 13 k-points): 2.0 min on 16 vCPUs (Intel Xeon).", "Together these used 9.3 vCPU-hours."]}}